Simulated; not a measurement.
{"formula": "La2Ni5Zn5", "space_group": "Pmmm", "property": "relaxed structure and formation energy", "method": {"name": "r²SCAN", "program": "dft", "known_error": "On alloys and other crystals with few anions or none in our tests, it missed measured formation enthalpies by 0.05 eV per atom and volumes by 1.5% on average. Its competing phases and elements may have used any of our builds. Put on one zero, their energies agreed within 0.13 meV per atom in nine of ten, but about one magnetic run in fifty ended in another state."}, "notes": ["A learned potential took the relaxation's first steps, and DFT finished it. No distortion of lower symmetry was looked for, except any that an order of spins or orbitals brings, so the crystal may be unstable against one.", "The hull is built from a list of measured and predicted phases of these elements, in the same method. Most of those were relaxed by a learned potential and then loosely by DFT, which in a few left the potential's cell as it was.", "In our tests the cohesive energies of 22 transition metals missed by 0.4 eV per atom on average, and a compound carries its elements' errors in proportion.", "The states at the Fermi level are averaged over about 0.1 eV.", "A label such as La1 counts that element's sites, in the structure's order.", "The formation energy is relative to double hcp La, ferromagnetic fcc Ni and hcp Zn."], "values": {"formation_energy_eV_per_atom": -0.315, "energy_above_hull_meV_per_atom": 51, "cohesive_energy_eV_per_atom": 3.52, "band_gap_eV": 0.0, "states_at_fermi_level_per_eV_per_atom": 0.58, "unenhanced_sommerfeld_coefficient_mJ_per_K2_per_mol_of_atoms": 1.37, "density_g_per_cm3": 7.93, "volume_Å3_per_atom": 15.67, "magnetic_order": "none", "dimensions_of_bonding": 3, "is_polar": false, "nearest_neighbours_Å": {"Ni–Zn": 2.47, "Zn–Zn": 2.53, "La–Zn": 2.96}, "neighbours": {"La1": "10 Zn (2 at 3.04, 4 at 3.08 and 4 at 3.28 Å), 8 Ni at 3.28 Å and 2 La at 3.92 Å", "La2": "6 Zn (2 at 2.96 and 4 at 3.04 Å), 12 Ni at 3.28 Å and 2 La at 3.92 Å", "Ni1": "4 Zn at 2.48 Å, 4 Ni at 2.61 Å and 4 La at 3.28 Å [icosahedron]", "Ni2": "5 Zn (4 at 2.47 and 1 at 2.65 Å), 3 Ni (1 at 2.60, 1 at 2.61 and 1 at 2.66 Å) and 4 La at 3.28 Å [icosahedron]", "Zn1": "4 Zn at 2.53 Å, 4 Ni at 2.65 Å and 4 La at 3.28 Å [icosahedron]", "Zn2": "6 Ni (4 at 2.47 and 2 at 2.48 Å), 3 Zn (2 at 3.00 and 1 at 3.03 Å) and 3 La at 3.04 Å", "Zn3": "4 Ni at 2.47 Å, 4 Zn (2 at 2.53 and 2 at 3.00 Å) and 3 La (1 at 2.96 and 2 at 3.08 Å)"}, "lowest_mixture_of_other_formulas": [{"formula": "LaNi3Zn2", "space_group": "P6/mmm", "share_of_atoms": 0.5, "formation_energy_eV_per_atom": -0.365, "structure_is_by_analogy": true}, {"formula": "LaNi2Zn3", "space_group": "P6/mmm", "share_of_atoms": 0.5, "formation_energy_eV_per_atom": -0.367, "structure_is_by_analogy": true}], "energy_above_that_mixture_meV_per_atom": 51}, "structure": {"cell": {"a": 3.923, "b": 5.261, "c": 9.109}, "sites": [["La", "1a", 0, 0, 0], ["La", "1g", 0, 0.5, 0.5], ["Ni", "1d", 0.5, 0, 0.5], ["Ni", "4v", 0.5, 0.2469, 0.2515], ["Zn", "1f", 0.5, 0.5, 0], ["Zn", "2q", 0, 0, 0.3336], ["Zn", "2r", 0, 0.5, 0.1755]], "relaxed_in": "r²SCAN", "before_relaxation": {"source": "a calculated one from the Alexandria database", "space_group": "Pmmm", "cell": {"a": 4.012, "b": 5.283, "c": 9.146}, "sites": [["La", "1a", 0, 0, 0], ["La", "1g", 0, 0.5, 0.5], ["Ni", "1d", 0.5, 0, 0.5], ["Ni", "4v", 0.5, 0.2481, 0.2525], ["Zn", "1f", 0.5, 0.5, 0], ["Zn", "2q", 0, 0, 0.3328], ["Zn", "2r", 0, 0.5, 0.1744]]}}, "notes_on_the_results": {"notes": ["Another structure of this formula, one from OQMD in space group Pmmm too but with its atoms arranged differently, lies 20 meV per atom below the crystal. That structure has a formation energy of −0.335 eV per atom and 15.7 Å³ per atom, and is listed with 12 atoms in its primitive cell. On its own mesh of k-points, that structure's gap is zero in r²SCAN.", "No lower state came from starting with parallel or opposed spins."]}, "run_times": {"relaxation_and_ground_state": ["The learned potential PET-OMat, first guess at the structure, which DFT may not use (12 atoms): 6 s on 4 vCPUs (AMD EPYC).", "r²SCAN single point, 11 runs (12 atoms): from 8 s (168 k-points, light settings) to 39 s (168 k-points, spin-polarised, light settings) on 4 vCPUs, summing to 3.2 min.", "r²SCAN single point, 3 runs (24 atoms, spin-polarised, light settings): from 11 s (96 k-points) to 21 s (80 k-points) on 16 vCPUs, summing to 48 s.", "r²SCAN relaxation (12 atoms, 210 k-points, 5 steps): 11 s on 16 vCPUs (Intel Xeon).", "r²SCAN single point with band energies (12 atoms, 252 k-points, bands at 225 k-points): 18 s on 16 vCPUs (Intel Xeon).", "Together these used 34 vCPU-minutes."]}}